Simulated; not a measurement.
{"formula": "Rb2UO2Cl4·2H2O", "space_group": "P-1", "property": "large polarons", "method": {"name": "r²SCAN, by Fröhlich's model and Feynman's solution of it, from the band masses, the Born charges and the vibrations at Γ", "program": "dft", "known_error": "In our tests on six simple semiconductors and halides, the electrons' coupling lay within 20% of the value that follows from measurements in five (listed by Devreese, arXiv:cond-mat/0004497) and was half of it in CuCl (whose measured phonon we took from memory), and holes, edges of d or f bands and compounds of Pb, Bi or Po weren't tested."}, "notes": ["Spin–orbit coupling is left out. Where an edge is made of the levels of U, other than s levels, it can change that carrier's mass severalfold, and the other values change with the mass.", "Masses are in electron masses, at the polar phonons' energy from each band edge, and α is the Fröhlich coupling. The model leaves out short-range forces, which can trap a carrier whatever its α.", "Here k is in the reciprocal vectors of the cell that is given.", "The remaining notes are on the crystal's structure and ground state.", "Where empty 5f levels set the gap, that in r²SCAN can be far narrower than a hybrid functional's, and we haven't tested it against measurement.", "With spin–orbit coupling a gap in r²SCAN is usually too narrow, so it needn't be nearer the real one than the gap without."], "caution": "Some of these results are doubtful; see the notes after them.", "values": {"electron_frohlich_coupling": null, "electron_polaron_binding_meV": null, "electron_polaron_mass_m_e": null, "hole_frohlich_coupling": 9.46, "hole_polaron_binding_meV": null, "hole_polaron_mass_m_e": null, "mean_longitudinal_polar_phonon_meV": 27}, "structure": {"cell": {"a": 6.834, "b": 6.916, "c": 7.444, "alpha": 91.94, "beta": 100.98, "gamma": 118.91}, "sites": [["Rb", "2i", 0.4301, 0.7588, 0.2571], ["U", "1a", 0, 0, 0], ["O", "2i", 0.2497, 0.9836, 0.9882], ["O", "2i", 0.2502, 0.7701, 0.5767], ["H", "2i", 0.1017, 0.7586, 0.5691], ["H", "2i", 0.2536, 0.6684, 0.6615], ["Cl", "2i", 0.1692, 0.3831, 0.8588], ["Cl", "2i", 0.2074, 0.2236, 0.3431]], "relaxed_in": "r²SCAN", "starting_structure": "a measured one from the Crystallography Open Database"}, "ground_state": {"method": "r²SCAN", "program": "dft", "energy_above_hull_meV_per_atom": 0, "magnetic_order": "none"}, "notes_on_the_results": {"notes": ["ε∞ is 2.58 and ε₀ is 5.57, and 1/ε∞ − 1/ε₀, as a mean over directions, is 0.208. The longitudinal polar modes that screen most lie between 10 and 62 meV. One mean stands for them only roughly.", "Electrons, at the zone-boundary point k = (0, 0.5, −0.5): their bands are flat in some direction, so they have no mass, and the model doesn't apply.", "Holes, at Γ: the conductivity mass is 3.2, and α uses ⟨√m⟩² = 3.7. Summed over the polar modes, α is 9.46, and with a mean phonon of 28 meV the length √(ħ/2mω) is 6.1 Å. The polaron is bound by 341 meV, and its mass is 760. With the band's anisotropy, the coupling is taken to add to the polaron's mass as α = 11.60 would in a round band. By direction and band, the masses run from about 1.6 to 8.6 or more, so one mass stands for them only roughly. The polaron's binding and mass count as no value, since so strongly coupled a carrier may well trap itself and hop, which a large polaron's model doesn't describe."]}, "run_times": {"this_property": ["r²SCAN DFPT Γ-point phonons, permittivity and Born charges with their ground state (15 atoms, 60 k-points, 96-point k-mesh for the field's response in a reduced basis, 288-point k-mesh for the sum of the electric susceptibility): 13 min on 16 vCPUs (Intel Xeon).", "r²SCAN single point with band energies, 2 runs (15 atoms, 48 k-points, bands at 189 k-points): 11 s each on 16 vCPUs (Intel Xeon).", "r²SCAN single point with band energies, 2 runs (15 atoms, 48 k-points, bands at 15 k-points): 16 to 20 s each on 4 vCPUs (Intel Xeon).", "Together these used 3.6 vCPU-hours."]}}